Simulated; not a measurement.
{"formula": "Ti3VC2As2", "space_group": "P3m1", "property": "relaxed structure and formation energy", "method": {"name": "r²SCAN", "program": "dft", "known_error": "On compounds other than oxides and halides in our tests, it missed measured formation enthalpies by 0.06 eV per atom and volumes by 1.6% on average. Its competing phases and elements may have used any of our builds. Put on one zero, their energies agreed within 0.13 meV per atom in nine of ten, but about one magnetic run in fifty ended in another state."}, "notes": ["A learned potential took the relaxation's first steps, and DFT finished it. No distortion of lower symmetry was looked for, except any that an order of spins or orbitals brings, so the crystal may be unstable against one.", "The hull is built from a list of measured and predicted phases of these elements, in the same method. Most of those were relaxed by a learned potential and then loosely by DFT, which in a few left the potential's cell as it was.", "In our tests the cohesive energies of 22 transition metals missed by 0.4 eV per atom on average, and a compound carries its elements' errors in proportion.", "The states at the Fermi level are averaged over about 0.1 eV.", "A label such as Ti1 counts that element's sites, in the structure's order.", "The formation energy is relative to ω-Ti (lower in r²SCAN than its usual form), bcc V, graphite and black As (not its usual form).", "Our list of phases has no other structure of this formula, so none was compared."], "structure": {"cell": {"a": 3.178, "c": 11.754}, "sites": [["Ti", "1a", 0, 0, 0], ["Ti", "1a", 0, 0, 0.3168], ["Ti", "1b", "1/3", "2/3", 0.5109], ["V", "1b", "1/3", "2/3", 0.8175], ["C", "1c", "2/3", "1/3", 0.4136], ["C", "1c", "2/3", "1/3", 0.9053], ["As", "1a", 0, 0, 0.6701], ["As", "1b", "1/3", "2/3", 0.1593]], "relaxed_in": "r²SCAN", "before_relaxation": {"source": "a calculated one from the Open Quantum Materials Database", "space_group": "P3m1", "cell": {"a": 3.166, "c": 11.92}, "sites": [["Ti", "1a", 0, 0, 0], ["Ti", "1a", 0, 0, 0.3203], ["Ti", "1b", "1/3", "2/3", 0.512], ["V", "1b", "1/3", "2/3", 0.82], ["C", "1c", "2/3", "1/3", 0.4159], ["C", "1c", "2/3", "1/3", 0.9058], ["As", "1a", 0, 0, 0.6716], ["As", "1b", "1/3", "2/3", 0.1608]]}}, "values": {"formation_energy_eV_per_atom": -0.922, "energy_above_hull_meV_per_atom": 7, "cohesive_energy_eV_per_atom": 5.88, "band_gap_eV": 0.0, "states_at_fermi_level_per_eV_per_atom": 0.59, "unenhanced_sommerfeld_coefficient_mJ_per_K2_per_mol_of_atoms": 1.38, "density_g_per_cm3": 5.95, "volume_Å3_per_atom": 12.85, "magnetic_order": "none", "dimensions_of_bonding": 3, "is_polar": true, "nearest_neighbours_Å": {"V–C": 2.11, "Ti–C": 2.15, "V–As": 2.52, "Ti–As": 2.61}, "neighbours": {"Ti1": "3 C at 2.15 Å, 3 As at 2.62 Å, 3 V at 2.82 Å and 6 Ti at 3.18 Å [TiC₃As₃ octahedron, angles 75 to 96°]", "Ti2 and Ti3": "3 C at 2.16 Å, 3 As at 2.61 to 2.62 Å and 9 Ti at 2.93 to 3.18 Å [TiC₃As₃ octahedron, angles 75 to 95°]", "V": "3 C at 2.11 Å, 3 As at 2.52 Å, 3 Ti at 2.82 Å and 6 V at 3.18 Å [VC₃As₃ octahedron, angles 78 to 98°]", "C1": "6 Ti at 2.16 Å", "C2": "3 V at 2.11 Å and 3 Ti at 2.15 Å", "As1": "3 V at 2.52 Å and 3 Ti at 2.62 Å", "As2": "6 Ti (3 at 2.61 and 3 at 2.62 Å)"}, "lowest_mixture_of_other_formulas": [{"formula": "TiAs", "space_group": "P6_3/mmc", "share_of_atoms": 0.375, "formation_energy_eV_per_atom": -1.06, "structure_is_from": "the Materials Project"}, {"formula": "Ti3C2As", "space_group": "P6_3/mmc", "share_of_atoms": 0.375, "formation_energy_eV_per_atom": -1.012, "structure_is_from": "OQMD"}, {"formula": "V6C5", "space_group": "P3_112", "share_of_atoms": 0.229, "formation_energy_eV_per_atom": -0.662, "structure_is_from": "the Materials Project"}, {"formula": "C", "share_of_atoms": 0.021}], "energy_above_that_mixture_meV_per_atom": 7}, "notes_on_the_results": {"notes": ["Through its 3 C and 3 As, Ti1 shares a face with 1 Ti, edges with 6 Ti and 3 V, and corners with 6 Ti (Ti–As–Ti 139°) and 3 V. Through its 3 C and 3 As, Ti2 shares a face with 1 Ti, edges with 9 Ti, and corners with 9 Ti (Ti–C/As–Ti 139 to 180°). Through its 3 C and 3 As, Ti3 shares a face with 1 V, edges with 9 Ti, and corners with 3 Ti (Ti–C–Ti 180°) and 6 V. Through its 3 C and 3 As, V shares a face with 1 Ti, edges with 3 Ti and 6 V, and corners with 9 Ti.", "No lower state came from starting with parallel or opposed spins."]}, "run_times": {"relaxation_and_ground_state": ["The learned potential PET-OMat, first guess at the structure, which DFT may not use (8 atoms): 8 s on 4 vCPUs (Intel Xeon).", "r²SCAN single point, 9 runs (8 atoms): from 9 s (363 k-points, light settings) to 18 s (972 k-points) on 4 vCPUs (AMD EPYC), summing to 2.1 min.", "r²SCAN single point, 3 runs (16 atoms, spin-polarised, light settings): from 12 s (225 k-points) to 30 s (288 k-points) on 16 vCPUs (AMD EPYC), summing to 63 s.", "r²SCAN relaxation (8 atoms, 450 k-points, 5 steps): 11 s on 16 vCPUs (AMD EPYC).", "r²SCAN single point with band energies (8 atoms, 576 k-points, bands at 230 k-points): 10 s on 16 vCPUs (AMD EPYC).", "Together these used 31 vCPU-minutes."]}}